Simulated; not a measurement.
{"formula": "BaLa2PdO5", "space_group": "P4/mbm", "property": "point defect", "of": {"defect": "Mg on La's site"}, "method": {"name": "r²SCAN supercell at one k-point, searched from several starting structures in PBEsol, corrected for its size, and set against HSE06's band edges", "program": "VASP 6.6.1, with our DFT code for the band edges and the permittivity, and pydefect 0.10.1 for the correction", "known_error": "Twenty-four acceptors' levels were 0.26 eV from measured ones on average, and mostly too deep, and localised holes were up to 0.8 eV too deep; formation energies were 0.5 eV off for Schottky and Frenkel pairs, nearly all in halides, and a like calculation of neutral oxygen vacancies was 0.8 eV off."}, "notes": ["Charges from +1 to −1 were calculated, in a supercell of 72 atoms whose images lie 11.4 Å apart. There, at one mean-value k-point, away from Γ, VASP relaxed eight defect structures with PBEsol, and then, with r²SCAN, the best at each charge that the defect held. A relaxation stops, often at its first step in the second functional, once it is predicted to gain under 4 meV more in the first or 8 meV in the second, and that gain is counted. One that runs out of steps may have up to 50 meV left. The size correction (after Kumagai and Oba) uses a static permittivity of 26 to 31 by axis.", "Places off the site weren't searched at a charge of −1, and so small an ion may lie lower at one. Only the nearest neighbours are listed, so longer bonds may be left out. In such a compound of Pd, HSE06's gap may be too wide as well as too narrow, and the levels' depths err with it. The edges' error also passes into the formation energies of charged states, and of those with a shallow or localised carrier.", "The remaining notes are on the crystal's structure and ground state.", "In our tests on compounds of Rh, Ir, Pd, Pt or Au with oxygen or a halogen, the gap in r²SCAN was typically 30 to 50% narrower than HSE06's, which may itself be too wide."], "caution": "Some of these results are doubtful; see the notes after them.", "structure": {"cell": {"a": 6.886, "c": 5.939}, "sites": [["Ba", "2a", 0, 0, 0], ["La", "4h", 0.1747, 0.6747, 0.5], ["Pd", "2d", 0, 0.5, 0], ["O", "2b", 0, 0, 0.5], ["O", "8k", 0.3581, 0.8581, 0.2448]], "relaxed_in": "r²SCAN", "starting_structure": "a calculated one from the Open Quantum Materials Database"}, "values": {"host_band_gap_eV": 4.27, "stable_charges": [0, -1], "further_charges_may_be_stable": true, "transition_levels": [{"charges": "0/-1", "above_valence_band_eV": 0.67, "below_conduction_band_eV": 3.6, "kind": "hole localised at the defect"}], "formation_energy_with_fermi_level_at_valence_band_top_eV": {"0": 2.32, "-1": 2.99}, "formation_energy_with_fermi_level_in_mid_gap_eV": 0.86, "growth_for_these_energies": {"favours_the_defect": "most", "chemical_potentials_from_elements_at_0_K_eV": {"Mg": -4.85, "La": -7.69}, "in_equilibrium_with": ["O₂ gas at 1000 K and 1 bar", "solid La₂Pd₂O₅ from the Materials Project", "solid MgO from the Materials Project", "solid Ba₄Pd₃O₉ (structure by analogy)"]}, "unpaired_electrons": {"0": 1, "-1": 0}, "capture_of_a_carrier": {"charge_before": 0, "captures": "electron", "zero_phonon_line_eV": 3.6, "relaxation_energy_eV": 0.74, "mean_phonon_energy_meV": 64, "huang_rhys_factor": 11.5, "classical_barrier_to_nonradiative_capture_eV": 2.76, "emission_peak_if_radiative_eV": 2.86, "emission_width_at_300_K_eV": 0.56}}, "ground_state": {"method": "r²SCAN", "program": "our DFT code", "energy_above_hull_meV_per_atom": 0, "magnetic_order": "none"}, "notes_on_the_results": {"notes": ["Aligned by the mean electrostatic potential, HSE06's valence-band top lies 0.90 eV below r²SCAN's, and its conduction-band bottom 0.59 eV above r²SCAN's, whose gap is 2.78 eV with the supercell's settings. Unless it is said below, a deep level stays put while those edges move, so its depth changes by that edge's shift.", "At the level (0/−1) the hole is localised on a single Pd (one with 4 O neighbours). Its energy is taken from the orbital that it empties, in the distorted cell with that orbital filled, since r²SCAN would spread it out, and moves with the valence-band top from r²SCAN to HSE06. It isn't known whether the defect can turn positive, since no starting structure put a second hole into the first one's distortion.", "At a charge of −1, it has 5 O at 2.03 to 2.33 Å, where La had 8 O at 2.34 to 2.67 Å (of which 3 O are now 3.17 to 3.34 Å away), and lies 0.6 Å off the site. At a charge of 0 the defect has the localised hole. 57% of its orbital is on one Pd, with 34% in all on two O nearby. The Pd's 4 bonds to O, of 2.00 to 2.02 Å, shorten by between 0.00 and 0.09 Å.", "At a charge of 0 the defect can capture an electron from the conduction-band bottom, which frees 3.60 eV. The atoms then move, by 2.4 amu^½ Å in mass-weighted distance, and give 0.74 eV to phonons, so the emission peaks at 2.86 eV. Of that relaxation, 0.27 eV is the correction for the cell's size, mostly for the ions' polarisation beyond it. The motion and its forces are only those within the cell. By the forces that set off that motion, the phonons' mean energy is 64 meV, and so the Huang–Rhys factor is 11. That makes the band 0.51 eV wide at half its height in the cold, and 0.56 eV at 300 K. The two states' parabolas cross 2.8 eV up, which is the classical barrier to capture without light. Any error in HSE06's gap passes into these energies. Stiff modes rule the phonons' mean energy, so the Huang–Rhys factor is a lower bound. The electron is taken from its band's edge, though by this method it first traps itself in this crystal, by 1.02 eV, which would lower the zero-phonon line by as much. In our tests in GaN, this method's emission peaks were 0.15 to 0.9 eV too low.", "By this method a hole also traps itself in the perfect crystal, by 0.49 eV, so no more than the rest of its depth binds it to the defect.", "O₂ is taken as no richer than at 1000 K and 1 bar, and all else is at 0 K. With the Fermi level less than 1.28 eV below the conduction-band bottom its energy is below zero, so it would form until it had pushed the Fermi level back."]}, "run_times": {"this_property": ["Our DFT code, r²SCAN single point (18 atoms, 36 k-points): 6 s on 4 vCPUs (AMD EPYC).", "Our DFT code, HSE06 single point with band energies (18 atoms, 36 k-points, bands at 4 k-points): 97 s on 16 vCPUs (AMD EPYC).", "Our DFT code, r²SCAN single point with band energies (18 atoms, 5×5×5 k-mesh, bands at 4 k-points): 9 s on 4 vCPUs (AMD EPYC).", "Our DFT code, r²SCAN DFPT Γ-point phonons, permittivity and Born charges with their ground state (18 atoms, 48 k-points, further k-points of its own for the field's response): 34 s on 16 vCPUs (AMD EPYC).", "pydefect, finite-size charge corrections, 16 runs: 2 to 4 s each on 4 vCPUs (AMD EPYC), summing to 48 s.", "Its runs, timed or not, include those on the perfect crystal, and any on an element, but not those behind its hull of competing phases."]}}